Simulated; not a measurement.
{"formula": "CaYCuTe3", "space_group": "Cmcm", "property": "Bader charges", "method": {"name": "r²SCAN+rVV10, with Bader's analysis of the density", "program": "our DFT code", "known_error": "In our tests on over 100 crystals, our DFT code's and VASP's mean charges of an element differed by 0.01 e in the median, and by about 0.3 e at most, in perchlorates, where our DFT code's match a calculation with all the electrons."}, "notes": ["A Bader charge is not an oxidation state: in a salt it's usually smaller, and in an alloy it also counts how the atoms share the space.", "Our own script averages the atoms' charges, and gives any maximum of the density on a bond between two like atoms of a non-metal or metalloid to those atoms.", "The values leave out spin–orbit coupling.", "The remaining notes are on the crystal's structure and ground state.", "r²SCAN+rVV10 puts Cu's and Ag's filled d levels too high, so such a compound's gap is typically 0.6 to 1.1 eV too narrow, and can close.", "With spin–orbit coupling a gap in r²SCAN+rVV10 is usually too narrow, so it needn't be nearer the real one than the gap without."], "structure": {"cell": {"a": 4.232, "b": 14.117, "c": 11.276}, "sites": [["Ca", "4c", 0, 0.2402, 0.25], ["Y", "4a", 0, 0, 0], ["Cu", "4c", 0, 0.5264, 0.25], ["Te", "4c", 0, 0.9127, 0.25], ["Te", "8f", 0, 0.3555, 0.5709]], "relaxed_in": "r²SCAN+rVV10", "starting_structure": "a calculated one from the Alexandria database"}, "values": {"mean_charges_e": {"Ca": 1.49, "Y": 1.84, "Cu": 0.12, "Te": -1.15}, "mean_basin_volumes_Å3": {"Ca": 15.2, "Y": 15.9, "Cu": 16.1, "Te": 40.4}}, "ground_state": {"method": "r²SCAN+rVV10", "program": "our DFT code", "energy_above_hull_meV_per_atom": 16, "magnetic_order": "none"}, "run_times": {"this_property": ["Our DFT code, r²SCAN+rVV10 single point with Bader charges (12 atoms, 108 k-points): 37 s on 4 vCPUs (AMD EPYC)."]}}